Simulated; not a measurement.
{"formula": "BaCaPd2Zn2", "space_group": "P-3m1", "property": "relaxed structure and formation energy", "method": {"name": "r²SCAN", "program": "dft", "known_error": "On alloys and other crystals with few anions or none in our tests, it missed measured formation enthalpies by 0.05 eV per atom and volumes by 1.5% on average. Its competing phases and elements may have used any of our builds. Put on one zero, their energies agreed within 0.13 meV per atom in nine of ten, but about one magnetic run in fifty ended in another state."}, "notes": ["A learned potential took the relaxation's first steps, and DFT finished it. No distortion of lower symmetry was looked for, except any that an order of spins or orbitals brings, so the crystal may be unstable against one.", "The hull is built from a list of measured and predicted phases of these elements, in the same method. Most of those were relaxed by a learned potential and then loosely by DFT, which in a few left the potential's cell as it was.", "In our tests the cohesive energies of 22 transition metals missed by 0.4 eV per atom on average, and a compound carries its elements' errors in proportion.", "The states at the Fermi level are averaged over about 0.1 eV.", "Our list of phases has no other structure of this formula, so none was compared."], "values": {"formation_energy_eV_per_atom": -0.573, "energy_above_hull_meV_per_atom": 21, "cohesive_energy_eV_per_atom": 3.12, "band_gap_eV": 0.0, "states_at_fermi_level_per_eV_per_atom": 0.37, "unenhanced_sommerfeld_coefficient_mJ_per_K2_per_mol_of_atoms": 0.88, "density_g_per_cm3": 6.12, "volume_Å3_per_atom": 23.56, "magnetic_order": "none", "dimensions_of_bonding": 3, "is_polar": false, "nearest_neighbours_Å": {"Pd–Zn": 2.56, "Ca–Zn": 3.09, "Ba–Pd": 3.51}, "neighbours": {"Ba": "6 Pd at 3.51 Å and 6 Zn at 3.53 Å", "Ca": "6 Zn at 3.09 Å and 6 Pd at 3.10 Å", "Pd": "3 Zn at 2.56 Å, 3 Ca at 3.10 Å and 3 Ba at 3.51 Å [1 more Zn at 3.47 Å]", "Zn": "3 Pd at 2.56 Å, 3 Ca at 3.09 Å and 3 Ba at 3.53 Å [1 more Pd at 3.47 Å]"}, "lowest_mixture_of_other_formulas": [{"formula": "BaPdZn", "space_group": "P6_3/mmc", "share_of_atoms": 0.5, "formation_energy_eV_per_atom": -0.546, "structure_is_from": "OQMD"}, {"formula": "CaPdZn", "space_group": "Pnma", "share_of_atoms": 0.5, "formation_energy_eV_per_atom": -0.642, "structure_is_from": "the Materials Project"}], "energy_above_that_mixture_meV_per_atom": 21}, "structure": {"cell": {"a": 4.433, "c": 8.306}, "sites": [["Ba", "1a", 0, 0, 0], ["Ca", "1b", 0, 0, 0.5], ["Pd", "2d", "1/3", "2/3", 0.2892], ["Zn", "2d", "1/3", "2/3", 0.7076]], "relaxed_in": "r²SCAN", "before_relaxation": {"source": "a calculated one from the Alexandria database", "space_group": "P-3m1", "cell": {"a": 4.496, "c": 8.28}, "sites": [["Ba", "1a", 0, 0, 0], ["Ca", "1b", 0, 0, 0.5], ["Pd", "2d", "1/3", "2/3", 0.2891], ["Zn", "2d", "1/3", "2/3", 0.7066]]}}, "notes_on_the_results": {"notes": ["The formation energy is relative to bcc Ba, fcc Ca, fcc Pd (ferromagnetic in r²SCAN, unlike the real metal; the moments lower that metal by about 10 meV per Pd atom) and hcp Zn.", "No lower state came from starting with parallel spins."]}, "run_times": {"relaxation_and_ground_state": ["The learned potential PET-MAD, first guess at the structure, which DFT may not use (6 atoms): 16 s on 4 vCPUs (AMD EPYC).", "r²SCAN single point, 5 runs (6 atoms): from 7 s (288 k-points, light settings) to 14 s (726 k-points) on 4 vCPUs (AMD EPYC), summing to 49 s.", "r²SCAN relaxation (6 atoms, 375 k-points, 6 steps): 18 s on 4 vCPUs (AMD EPYC).", "r²SCAN single point with band energies (6 atoms, 375 k-points, bands at 208 k-points): 15 s on 4 vCPUs (AMD EPYC).", "Together these used 6.5 vCPU-minutes."]}}